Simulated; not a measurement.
{"material": "amorphous SiO₂/largely crystalline HfO₂ with an oxide layer of 50% La and 50% Th", "family": "dipole layers between amorphous silica and largely crystalline hafnia", "design": {"dopant": "Th", "codopant": "La", "share": 50}, "added_cations_1e14_per_cm2": {"La": 3.63, "Th": 3.63}, "method": "Learned potentials made this structure. NEP89 quenched the two films, and PET-MAD relaxed them, and then, with every mass set to 25 u, melted the middle of the stack at 5000 K, held it at 3200 K for 4.5 ps, cooled it to 1400 K in 9 ps and then to 100 K, and relaxed it. r²SCAN at 500 eV (PAW, Γ point, dipole correction) then relaxed it for up to 12 steps, towards 0.12 eV/Å. Atoms tagged 0 stayed where the potentials put them, and those tagged 2 moved as one body. The undoped stacks' and crystalline oxides' values were calculated beforehand in the DFT code, with the same PAW files. A threshold shift is the vacuum step of a blank, which is the same stack with a layer of HfO₂, less this stack's.", "check_against_measurements": "This method missed its check: for six elements, differences between mean shifts were 0.32 V off, where 0.25 was allowed and predicting no change gives 0.44. That supports a large change's direction, and not its size. The other quantities are unchecked. No measured shift was compared for Th.", "limits": "There is no silicon channel, gate metal or fixed charge, and the layer was put at the interface by hand. The potentials have no explicit long-range electrostatics. PET-MAD's energies favour large dipoles more than r²SCAN's do, so it probably exaggerates differences between layers. The slab's free faces can set its gap. The melt's height is fixed by an assumed volume for each oxide, which the added thickness mostly repeats.", "note": "This is one small glass. Its step scatters from glass to glass by 0.6 to 1.2 V, depending on the layer, so only the mean of many is a prediction. A state's shares are as the DFT code divides it among the atoms, and another division would give other shares.", "zero_of_the_shifts": "The blank only adds HfO₂ to HfO₂, which should shift nothing, yet its vacuum step lies 0.26 ± 0.05 V from that of the stack with no layer, for an unknown cause. So the zero of these shifts is unsure by about that much, and those from the blank were mostly more negative than the measured ones.", "threshold_shift_of_all_cells_V": {"mean": -0.472, "standard_error": 0.069, "cells": 128, "mean_from_the_stack_with_no_layer": -0.207}, "r2SCAN": {"vacuum_step_hafnia_less_silica_eV": 0.795, "slab_gap_eV": 2.713, "highest_filled_state_shares": {"O": 0.95, "Si": 0.01, "Hf": 0.03, "La": 0.0, "Th": 0.01}, "lowest_empty_state_shares": {"O": 0.42, "Si": 0.07, "Hf": 0.0, "La": 0.06, "Th": 0.45}, "threshold_shift_V": -2.217, "largest_force_left_eV_per_angstrom": 0.066, "dopants": {"La": {"effective_coordination_number": 5.17, "oxygen_bond_angstrom": 2.396, "share_of_its_oxygens_on_Si": 0.65, "share_of_its_oxygens_on_Hf": 0.6}, "Th": {"effective_coordination_number": 5.51, "oxygen_bond_angstrom": 2.334, "share_of_its_oxygens_on_Si": 0.42, "share_of_its_oxygens_on_Hf": 0.68}}, "Si_O_Si_bridges": 38, "oxygens_on_one_Si": 21, "O_O_bonds": 0}, "structure_from_the_learned_potentials": {"cell_angstrom": [10.5, 10.5, 30.0], "elements": "O O Si O O O O O O Si Si O Si Si Si O O O Si O O O Si O O O Si Si O O Si O O O Si O Si O O Si O O O O O Si O Si O Si Si O O Si Si Si O O O O O Si O O O O Si Si O O O O Hf Hf O Hf O O Hf O Hf O O Hf Hf O Hf O Hf O O O O O O Hf O O O O O Hf O Hf O O Hf Hf O O Hf O O O O O O O O O Hf O O O O Hf O O Hf Hf Hf O O Hf O Hf Hf O O O O O Hf O La O O O O O O O Th Th La O O Th O Th O La O O La O", "tags": "1000010001111101010001000001111010010001110111011001110010010001001010101112121211112221212222111111221111212121222121221211221211112222222211221111111111111111111111", "positions_angstrom": [[5.527, 4.26, 10.368], [2.27, 1.735, 8.538], [4.449, 5.534, 6.34], [8.019, 7.15, 5.348], [8.524, 3.012, 6.572], [10.409, 5.377, 10.622], [5.318, 6.712, 5.6], [0.569, 9.319, 8.788], [6.514, 10.289, 7.838], [2.998, 0.811, 9.691], [2.806, 7.535, 12.002], [5.894, 8.919, 9.995], [1.465, 2.788, 11.262], [2.631, 2.718, 14.144], [6.81, 8.898, 8.656], [9.444, 0.318, 13.545], [5.598, 1.404, 5.975], [8.339, 9.083, 9.332], [6.651, 0.181, 6.24], [6.735, 7.722, 7.546], [9.37, 0.597, 7.991], [3.503, 8.861, 11.313], [8.494, 4.187, 7.685], [1.124, 5.967, 8.463], [9.398, 8.479, 7.039], [2.342, 7.92, 7.317], [1.857, 1.486, 6.95], [9.601, 4.005, 10.294], [4.465, 0.69, 10.398], [4.233, 8.482, 18.586], [8.433, 0.943, 14.673], [7.057, 4.287, 8.385], [2.245, 6.689, 10.693], [2.818, 5.676, 6.246], [5.484, 4.293, 8.73], [5.305, 4.276, 16.26], [4.62, 2.615, 6.473], [8.17, 0.663, 5.803], [8.886, 5.684, 7.269], [8.984, 6.667, 15.985], [3.958, 1.887, 13.681], [9.605, 5.089, 15.912], [1.88, 10.378, 6.718], [3.919, 6.633, 12.684], [2.015, 4.005, 10.28], [1.419, 5.534, 10.008], [4.791, 5.529, 7.936], [5.222, 2.909, 17.117], [5.644, 9.952, 12.394], [1.972, 9.331, 7.952], [1.638, 6.504, 6.997], [10.308, 2.777, 11.103], [1.738, 1.73, 15.072], [6.739, 3.656, 11.317], [9.27, 1.555, 6.668], [6.573, 7.714, 5.926], [1.711, 3.092, 12.806], [0.367, 1.914, 6.391], [4.869, 4.063, 5.741], [7.019, 2.103, 11.069], [4.868, 2.918, 8.074], [9.285, 6.987, 6.386], [3.149, 9.836, 8.944], [8.199, 4.392, 11.009], [9.59, 3.572, 8.713], [6.321, 9.27, 5.453], [4.821, 9.693, 11.023], [9.541, 9.507, 8.295], [2.042, 1.307, 10.925], [3.066, 2.214, 6.153], [7.87, 6.284, 14.747], [0.346, 6.641, 5.995], [4.878, 4.832, 20.319], [8.211, 4.018, 20.647], [8.137, 0.014, 18.624], [3.15, 0.712, 23.115], [4.203, 5.765, 18.677], [8.4, 9.804, 22.636], [4.952, 9.353, 20.348], [6.649, 7.399, 24.649], [6.611, 0.312, 17.296], [6.514, 0.441, 21.036], [8.81, 2.564, 14.926], [5.046, 1.875, 20.3], [10.15, 5.96, 23.126], [3.146, 4.586, 24.6], [8.403, 3.295, 24.222], [1.986, 9.96, 16.735], [4.901, 8.547, 24.22], [3.15, 8.598, 20.884], [1.401, 7.076, 22.834], [4.898, 1.83, 22.829], [4.9, 7.078, 22.831], [3.148, 9.836, 24.583], [8.058, 4.768, 18.783], [1.626, 10.168, 20.511], [5.236, 0.381, 18.878], [9.651, 2.894, 19.848], [0.985, 3.44, 17.669], [1.707, 1.285, 19.255], [10.148, 7.398, 24.649], [3.15, 5.959, 23.126], [10.321, 1.149, 17.133], [8.309, 9.882, 20.494], [1.578, 8.082, 12.876], [1.56, 5.486, 19.111], [6.649, 5.962, 23.123], [1.819, 1.506, 17.202], [10.154, 2.145, 24.643], [4.114, 6.837, 15.756], [8.4, 8.55, 24.221], [6.701, 5.774, 20.873], [8.405, 4.554, 22.643], [1.404, 1.83, 22.824], [1.395, 9.801, 22.636], [7.015, 2.341, 17.323], [6.652, 9.842, 24.592], [5.188, 1.479, 16.148], [4.905, 9.802, 22.637], [10.155, 4.588, 24.6], [2.694, 7.22, 19.415], [3.15, 2.142, 24.649], [1.25, 8.764, 19.238], [10.163, 0.266, 20.995], [4.896, 4.552, 22.644], [4.899, 3.295, 24.224], [10.018, 7.848, 15.553], [6.65, 4.588, 24.594], [4.993, 0.333, 14.435], [3.674, 8.589, 16.581], [8.126, 6.755, 19.568], [5.292, 3.238, 18.776], [8.398, 7.079, 22.832], [10.152, 0.71, 23.116], [6.65, 2.148, 24.645], [1.4, 8.545, 24.221], [6.65, 0.713, 23.118], [3.152, 7.396, 24.652], [10.149, 9.84, 24.591], [8.401, 1.83, 22.83], [3.46, 2.791, 17.261], [5.558, 9.508, 16.123], [1.403, 3.294, 24.222], [1.4, 4.55, 22.641], [10.09, 9.228, 17.606], [6.678, 4.093, 12.896], [2.223, 7.266, 17.326], [6.762, 8.378, 20.207], [2.939, 4.19, 14.748], [3.51, 0.568, 20.993], [9.307, 8.329, 19.777], [6.997, 0.954, 13.881], [9.207, 3.07, 17.497], [1.354, 3.626, 20.136], [7.79, 0.221, 11.794], [8.235, 0.038, 15.974], [3.316, 5.93, 21.037], [8.698, 4.482, 13.895], [3.46, 9.58, 14.618], [2.831, 5.091, 16.959], [3.534, 3.254, 20.618], [1.12, 9.668, 14.359], [8.462, 7.11, 17.469], [6.426, 3.17, 20.977], [5.006, 5.492, 14.238], [9.494, 5.725, 20.776]]}, "structure_after_r2SCAN": {"cell_angstrom": [10.5, 10.5, 30.0], "elements": "O O Si O O O O O O Si Si O Si Si Si O O O Si O O O Si O O O Si Si O O Si O O O Si O Si O O Si O O O O O Si O Si O Si Si O O Si Si Si O O O O O Si O O O O Si Si O O O O Hf Hf O Hf O O Hf O Hf O O Hf Hf O Hf O Hf O O O O O O Hf O O O O O Hf O Hf O O Hf Hf O O Hf O O O O O O O O O Hf O O O O Hf O O Hf Hf Hf O O Hf O Hf Hf O O O O O Hf O La O O O O O O O Th Th La O O Th O Th O La O O La O", "tags": "1000010001111101010001000001111010010001110111011001110010010001001010101112121211112221212222111111221111212121222121221211221211112222222211221111111111111111111111", "positions_angstrom": [[5.537, 4.235, 10.361], [2.27, 1.735, 8.538], [4.449, 5.534, 6.34], [8.019, 7.15, 5.348], [8.524, 3.012, 6.572], [10.431, 5.395, 10.617], [5.318, 6.712, 5.6], [0.569, 9.319, 8.788], [6.514, 10.289, 7.838], [3.003, 0.806, 9.697], [2.849, 7.547, 11.99], [5.874, 8.901, 9.961], [1.471, 2.802, 11.247], [2.725, 2.745, 14.072], [6.81, 8.898, 8.656], [9.517, 0.367, 13.455], [5.598, 1.404, 5.975], [8.341, 9.07, 9.315], [6.651, 0.181, 6.24], [6.735, 7.722, 7.546], [9.37, 0.597, 7.991], [3.503, 8.906, 11.304], [8.494, 4.187, 7.685], [1.124, 5.967, 8.463], [9.398, 8.479, 7.039], [2.342, 7.92, 7.317], [1.857, 1.486, 6.95], [9.61, 4.032, 10.282], [4.477, 0.703, 10.376], [4.334, 8.48, 18.495], [8.508, 0.98, 14.6], [7.057, 4.287, 8.385], [2.278, 6.714, 10.656], [2.818, 5.676, 6.246], [5.484, 4.293, 8.73], [5.436, 4.28, 16.14], [4.62, 2.615, 6.473], [8.17, 0.663, 5.803], [8.886, 5.684, 7.269], [9.038, 6.732, 15.872], [4.012, 1.89, 13.562], [9.682, 5.154, 15.8], [1.88, 10.378, 6.718], [4.012, 6.666, 12.601], [2.021, 4.009, 10.249], [1.447, 5.549, 10.014], [4.791, 5.529, 7.936], [5.32, 2.929, 17.02], [5.7, 9.956, 12.35], [1.972, 9.331, 7.952], [1.638, 6.504, 6.997], [10.313, 2.81, 11.095], [1.827, 1.779, 15.009], [6.785, 3.637, 11.289], [9.27, 1.555, 6.668], [6.573, 7.714, 5.926], [1.729, 3.12, 12.774], [0.367, 1.914, 6.391], [4.869, 4.063, 5.741], [7.126, 2.111, 10.985], [4.868, 2.918, 8.074], [9.285, 6.987, 6.386], [3.149, 9.836, 8.944], [8.195, 4.452, 10.912], [9.59, 3.572, 8.713], [6.321, 9.27, 5.453], [4.838, 9.706, 11.016], [9.541, 9.507, 8.295], [2.018, 1.304, 10.906], [3.066, 2.214, 6.153], [7.953, 6.347, 14.602], [0.346, 6.641, 5.995], [4.968, 4.823, 20.215], [8.296, 4.01, 20.566], [8.236, 0.046, 18.539], [3.251, 0.688, 23.015], [4.274, 5.758, 18.581], [8.5, 9.78, 22.536], [5.055, 9.341, 20.266], [6.749, 7.375, 24.55], [6.694, 0.328, 17.224], [6.603, 0.421, 20.933], [8.899, 2.59, 14.838], [5.137, 1.863, 20.204], [10.25, 5.936, 23.026], [3.246, 4.562, 24.5], [8.504, 3.271, 24.123], [2.094, 9.995, 16.643], [5.002, 8.523, 24.121], [3.258, 8.582, 20.8], [1.502, 7.052, 22.734], [4.999, 1.807, 22.73], [5.001, 7.054, 22.732], [3.248, 9.812, 24.483], [8.166, 4.756, 18.686], [1.725, 10.179, 20.424], [5.327, 0.381, 18.778], [9.76, 2.906, 19.776], [1.067, 3.456, 17.571], [1.81, 1.308, 19.185], [10.249, 7.374, 24.549], [3.251, 5.935, 23.027], [10.435, 1.138, 17.035], [8.4, 9.869, 20.401], [1.592, 8.046, 12.848], [1.626, 5.521, 18.986], [6.75, 5.938, 23.024], [1.919, 1.538, 17.156], [10.254, 2.122, 24.543], [4.211, 6.85, 15.692], [8.501, 8.526, 24.121], [6.807, 5.754, 20.77], [8.506, 4.53, 22.544], [1.505, 1.806, 22.724], [1.496, 9.778, 22.536], [7.097, 2.342, 17.209], [6.753, 9.818, 24.493], [5.248, 1.492, 16.065], [5.006, 9.779, 22.537], [10.255, 4.564, 24.501], [2.778, 7.233, 19.323], [3.251, 2.118, 24.55], [1.346, 8.786, 19.158], [10.259, 0.242, 20.891], [4.996, 4.528, 22.544], [5.0, 3.271, 24.125], [10.075, 7.899, 15.441], [6.751, 4.565, 24.495], [5.059, 0.349, 14.375], [3.771, 8.6, 16.512], [8.224, 6.741, 19.47], [5.391, 3.236, 18.678], [8.499, 7.055, 22.732], [10.252, 0.687, 23.017], [6.75, 2.124, 24.546], [1.501, 8.522, 24.121], [6.75, 0.689, 23.018], [3.253, 7.372, 24.552], [10.25, 9.816, 24.492], [8.502, 1.806, 22.73], [3.554, 2.842, 17.158], [5.647, 9.543, 16.019], [1.503, 3.27, 24.122], [1.501, 4.526, 22.541], [10.175, 9.253, 17.535], [6.779, 4.079, 12.859], [2.301, 7.307, 17.228], [6.864, 8.365, 20.11], [3.049, 4.229, 14.627], [3.622, 0.553, 20.895], [9.392, 8.327, 19.65], [7.073, 0.976, 13.809], [9.304, 3.045, 17.452], [1.46, 3.71, 20.116], [7.867, 0.182, 11.78], [8.327, 0.065, 15.886], [3.374, 5.889, 20.931], [8.872, 4.517, 13.814], [3.542, 9.578, 14.508], [2.891, 5.109, 16.871], [3.631, 3.247, 20.506], [1.225, 9.717, 14.33], [8.498, 7.132, 17.348], [6.516, 3.162, 20.868], [5.161, 5.555, 14.194], [9.606, 5.71, 20.682]]}, "run_times": ["melt and quench of 2 cells with the learned potential PET-MAD, 64 runs (166 atoms): 2,621 to 6,286 s each on 4 vCPUs (AMD EPYC, Intel Xeon).", "r²SCAN relaxation, 128 runs (166 atoms): 142 to 2,035 s each on 16 vCPUs (AMD EPYC, Intel Xeon).", "HSE06 single point, 4 runs (166 atoms): 445 to 639 s each on 16 vCPUs (AMD EPYC)."]}